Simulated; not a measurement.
{"formula": "InGeSe3", "space_group": "P-31m", "property": "vacancy", "of": {"defect": "Ge vacancy", "charge": 0}, "method": {"name": "r²SCAN+rVV10 supercell, relaxed in a fixed cell", "program": "dft", "known_error": "In 25 pure metals the vacancy's energy was 0.3 eV from the measured one on average and up to 1.1 eV off, and five vacancies other than O's in compounds with a gap were 0.2 to 1.1 eV too low; no alloy or metallic compound was checked, and of magnetic compounds only two oxides, whose O vacancies were 0.3 and 0.9 eV too high."}, "notes": ["It is in a supercell of 60 atoms that repeats every 11.4 Å.", "In the compound the chemical potential of Ge is at most its element's, and wherever it is lower, the vacancy costs less by as much.", "Only the neutral defect was calculated, though in a crystal with a gap a charged one may cost less."], "caution": "Some of these results are doubtful; see the notes after them.", "values": {"formation_energy_with_its_atom_put_in_its_element_eV": 2.22, "element_as": "Ge (space group Fd-3m)", "change_of_net_moment_muB": 0.0}, "structure": {"cell": {"a": 6.6, "c": 6.79}, "sites": [["In", "2c", "1/3", "2/3", 0], ["Ge", "2e", 0, 0, 0.174], ["Se", "6k", 0.3459, 0, 0.2621]], "relaxed_in": "r²SCAN+rVV10", "starting_structure": "a calculated one, made by putting other elements into a structure from the Materials Project or the Crystallography Open Database and relaxing it with the learned potential PET-OMat"}, "ground_state": {"method": "r²SCAN+rVV10", "program": "dft", "energy_above_hull_meV_per_atom": 0, "magnetic_order": "none"}, "notes_on_the_results": {"notes": ["With no atom moved, it would take 4.31 eV in a run without spin, and perhaps far less with spin.", "Relaxing moves the nearest atoms: 3 Se by between 1.37 Å inwards and 0.14 Å outwards; 1 Ge by 0.26 Å inwards. The distances that shorten by 0.4 Å or more, to under 3.6 Å, are 1 Se–Se from 3.95 to 2.37 Å, 1 Ge–Se from 3.74 to 2.42 Å and 1 Se–Se from 3.95 to 3.34 Å.", "The crystal's gap in r²SCAN+rVV10 is 1.03 eV, and the vacancy leaves 2.0 electrons in it, about 0.4 eV above the valence band.", "A learned potential (PET-OMat) gave DFT its first guess. It also pushed the atoms around this vacancy to look for other minima, and the lowest that it reached in that way led DFT to a higher form. Two further starting structures for DFT had a new bond between two of the vacancy's anions, or one anion moved into the empty site. One of the second kind gave the lowest form. Also relaxed: the same site from a pushed guess, 0.10 eV higher (its largest move is Se's 1.55 Å and its shortest new contact is Se–Se at 2.36 Å); the same site from a starting structure with bonded anions, 0.28 eV higher (its largest move is Ge's 0.97 Å and its shortest new contact is Se–Se at 2.41 Å); the same site from its first guess, 0.71 eV higher (its largest move is Ge's 1.18 Å and its shortest new contact is Ge–Se at 2.58 Å).", "The remaining notes are on the crystal's structure and ground state.", "At its size, the gap in r²SCAN+rVV10 is typically 20 to 40% too narrow, by our tests, and can be under half the real one."]}, "run_times": {"this_property": ["The learned potential PET-OMat, relaxations of a supercell with a vacancy (59 atoms, 1 defect position): 30 s on 16 vCPUs (AMD EPYC).", "r²SCAN+rVV10 relaxation in a fixed cell, 8 runs (9 k-points): from 26 s (59 atoms, spin-polarised, 2 steps) to 3.8 min (59 atoms, 10 steps) on 16 vCPUs, summing to 11 min.", "r²SCAN+rVV10 single point, 13 runs (59 atoms): from 26 s to 2.8 min (both of those: 9 k-points, spin-polarised) on 16 vCPUs, summing to 16 min.", "r²SCAN+rVV10 single point, 2 runs (10 atoms): 14 s (108 k-points) and 21 s (54 k-points) on 4 vCPUs (Intel Xeon).", "Together these used 7.3 vCPU-hours.", "Its runs, timed or not, include those on the perfect crystal, but not any shared ones behind its element's energy."]}}